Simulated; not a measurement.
{"formula": "HgAl2Te4", "space_group": "I-4", "property": "dielectric response", "method": {"name": "r²SCAN perturbation theory for the field, and r²SCAN+rVV10 finite displacements for the vibrations, at 0 K", "program": "dft", "known_error": "In our tests against measurements, in r²SCAN, electronic permittivities of main-group and closed-shell compounds were typically 4% too high (65 crystals), and static ones under 20 were 4% off (85, mostly measured at room temperature)."}, "notes": ["The indices and the reflectance, at normal incidence, hold well below the gap and above the vibrations, and the polarisability is by Clausius and Mossotti's relation. A single permittivity is a mean over directions, and the single index and the reflectance follow from the mean electronic permittivity. The principal indices are listed lowest first, and the birefringence is their spread.", "Tensors have x along a and y in the plane of a and b, and a Born tensor is that of the atom at its site's listed position, with a row for each direction of the field. An element's sites are numbered in the structure's order.", "The listed frequencies are harmonic, at Γ and transverse, with each degenerate set given once. Stability away from Γ wasn't calculated.", "The static permittivity is for a cell that keeps its shape, so it leaves out any part from a piezoelectric strain.", "The values leave out spin–orbit coupling.", "The remaining notes are on the crystal's structure and ground state.", "The gap in r²SCAN+rVV10 is typically 20 to 30% too narrow, by our tests.", "With spin–orbit coupling a gap in r²SCAN+rVV10 is usually too narrow, so it needn't be nearer the real one than the gap without."], "values": {"static_permittivity": 11.9, "electronic_permittivity": 8.28, "ionic_permittivity": 3.66, "refractive_index": 2.88, "principal_refractive_indices": [2.833, 2.9, 2.9], "birefringence": 0.066, "reflectance_below_the_gap": 0.234, "electronic_polarisability_Å3_per_formula_unit": 38.0, "static_permittivity_tensor": [[12.4, 0, 0], [0, 12.4, 0], [0, 0, 11.1]], "electronic_permittivity_tensor": [[8.41, 0, 0], [0, 8.41, 0], [0, 0, 8.03]], "born_charges_e": [{"site": "Hg", "mean": 2.63, "tensor": [[2.78, -0.25, 0], [0.25, 2.78, 0], [0, 0, 2.35]]}, {"site": "Al1", "mean": 2.44, "tensor": [[2.55, 0.51, 0], [-0.51, 2.55, 0], [0, 0, 2.2]]}, {"site": "Al2", "mean": 2.44, "tensor": [[2.25, 0.23, 0], [-0.23, 2.25, 0], [0, 0, 2.8]]}, {"site": "Te", "mean": -1.88, "tensor": [[-1.98, -0.63, -0.47], [-0.39, -1.81, 0.32], [-0.47, 0.52, -1.84]]}], "infrared_active_frequencies_cm-1": [42, 51, 83, 96, 122, 138, 263, 288, 319, 332], "permittivity_that_each_adds": [1.18, 0.23, 0.04, 0.05, 0.57, 0.22, 0.48, 0.44, 0.41, 0.06], "other_optical_frequencies_cm-1": [103, 129, 146], "highest_polar_longitudinal_frequency_cm-1": 338}, "structure": {"cell": {"a": 6.176, "c": 11.795}, "sites": [["Hg", "2a", 0, 0, 0], ["Al", "2b", 0, 0, 0.5], ["Al", "2c", 0, 0.5, 0.25], ["Te", "8g", 0.2243, 0.2465, 0.6386]], "relaxed_in": "r²SCAN+rVV10", "starting_structure": "a calculated one from the Materials Project"}, "ground_state": {"method": "r²SCAN+rVV10", "program": "dft", "energy_above_hull_meV_per_atom": 0, "magnetic_order": "none"}, "notes_on_the_results": {"notes": ["Of the 3.66 that the ions add to the mean permittivity, 1.18 comes from the vibration at 42 cm⁻¹ (kinetic energy 51% Te and 45% Hg), 0.57 from that at 122 cm⁻¹ (74% Te and 25% Hg) and 0.48 from that at 263 cm⁻¹ (85% Al and 15% Te). The polar vibrations' mean frequency, weighted by what each adds and taken over inverse squares, is 67 cm⁻¹.", "The lowest optical vibration's kinetic energy is 51% Te and 45% Hg, and the highest one's 91% Al."]}, "run_times": {"this_property": ["r²SCAN+rVV10 finite-difference Γ-point phonons with their ground state (7 atoms, 75 k-points): 32 s on 16 vCPUs (AMD EPYC).", "r²SCAN DFPT permittivity and Born charges with their ground state (7 atoms, 75 k-points, 7×7×7 k-mesh for the density and further k-points of its own for the field's response): 97 s on 4 vCPUs (AMD EPYC 9R45).", "Together these used 15 vCPU-minutes."]}}